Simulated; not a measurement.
{"formula": "ScOCl", "space_group": "Pmmn", "property": "point defect", "of": {"defect": "Mg on Sc's site"}, "method": {"name": "HSE06 supercell at one k-point, with the atoms held where r²SCAN+rVV10 left them after a search in PBEsol, and corrected for its size", "program": "VASP 6.6.1, with our DFT code for the band gap and the permittivities, and pydefect 0.10.1 for the correction", "known_error": "Only two deep acceptors' levels were checked, which were 0.06 and 0.13 eV deeper than measured; it binds localised holes less deeply than our study in r²SCAN, by up to 2 eV in the widest gaps."}, "notes": ["Charges from +3 to −1 were calculated, in a supercell of 48 atoms whose images lie 10.5 Å apart. There, at one mean-value k-point, away from Γ, VASP relaxed 18 defect structures with PBEsol, and then, with r²SCAN+rVV10, the best at each charge that the defect held. A relaxation stops, often at its first step in the second functional, once it is predicted to gain under 4 meV more in the first or 8 meV in the second, and that gain is counted. One that runs out of steps may have up to 50 meV left. The size correction (after Kumagai and Oba) uses a static permittivity of 4.5 to 12.5 by axis.", "This Mg has no valence electron left to give once the defect's charge is −1, so at +1 the further holes are on the host's atoms. Only the nearest neighbours are listed, so longer bonds may be left out.", "The remaining notes are on the crystal's structure and ground state.", "The gap in r²SCAN+rVV10 is typically 20 to 30% too narrow, by our tests."], "caution": "Some of these results are doubtful; see the notes after them.", "structure": {"origin_choice": 2, "cell": {"a": 3.46, "b": 3.941, "c": 8.097}, "sites": [["Sc", "2a", 0.25, 0.25, 0.1162], ["O", "2b", 0.25, 0.75, 0.0384], ["Cl", "2b", 0.25, 0.75, 0.6606]], "relaxed_in": "r²SCAN+rVV10", "starting_structure": "a calculated one from the Materials Cloud three-dimensional crystals database, as copied in the data set Massive Atomic Diversity"}, "values": {"host_band_gap_eV": 6.0, "stable_charges": null, "transition_levels": [{"charges": "+2/+1", "above_valence_band_eV": null, "below_conduction_band_eV": null}, {"charges": "+1/-1", "above_valence_band_eV": null, "below_conduction_band_eV": null}]}, "ground_state": {"method": "r²SCAN+rVV10", "program": "our DFT code", "energy_above_hull_meV_per_atom": 18, "magnetic_order": "none"}, "notes_on_the_results": {"notes": ["VASP then ran HSE06 on five of the defect's structures and on the perfect cell, with the atoms held. Those are the states that were stable in r²SCAN or might become so, and the hybrid hasn't tested any other charge. The valence-band top is the perfect cell's highest level, moved by r²SCAN's step from its k-point to the true top, and the gap of 6.0 eV is HSE06's by our DFT code.", "As the Fermi level rises through the gap, the defect's charge seems to go from +2 to +1, then −1. (+2/+1) isn't settled, and came out 0.33 eV above the valence-band top and 5.67 eV below the conduction-band bottom. (+1/−1) isn't settled: at a charge of 0, the study in r²SCAN, with self-interaction taken out, traps its hole, and the hybrid binds it less than that study does, and by under 0.6 eV if at all, on a structure from that study. Whatever that state's energy, the charges +1 and −1 cross 0.54 eV above the valence-band top and 5.45 eV below the conduction-band bottom, so the acceptor level is at least that deep. The charge of +1 may not be stable at all, since the state at a charge of 0 may lie lower.", "Counting from the valence-band top, the study from r²SCAN+rVV10's energies, in the same gap, has (0/−1) at 1.28 eV. That study's energy at a charge of 0 isn't plain r²SCAN's, whose self-interaction tends to spread a carrier. The trapped hole's energy is taken from its orbital, as calculated in the same structure without that carrier.", "At a charge of −1, it has 4 O at 2.07 to 2.19 Å and 2 Cl at 2.46 Å, where Sc had 4 O at 2.07 to 2.14 Å and 2 Cl at 2.50 Å. At a charge of +1, it has 3 O at 1.96 to 2.25 Å and 2 Cl at 2.30 to 2.40 Å, where Sc had 4 O at 2.07 to 2.14 Å and 2 Cl at 2.50 Å (of which 1 O is now 2.67 Å away), and lies 0.5 Å off the site, and one O atom has moved 1.2 Å off its site, and two O have formed a bond of 1.52 Å. At a charge of +2, with one unpaired electron and 76% of the atoms' spin on two O, it has 3 O at 1.94 to 2.14 Å and 2 Cl at 2.29 to 2.40 Å, where Sc had 4 O at 2.07 to 2.14 Å and 2 Cl at 2.50 Å (of which 1 O is now 2.89 Å away), and lies 0.6 Å off the site, and one O atom has moved 1.4 Å off its site, and two O have formed a bond of 1.41 Å.", "At a charge of +2, HSE06 leaves a force of 2.0 eV/Å, net of any in the perfect cell, on an atom, so that state might gain up to some tenths of an eV by relaxing. With self-interaction taken out, the study in r²SCAN traps a hole 1.28 eV from the valence-band top, at a charge of 0. Methods can differ by half an eV or more on such a carrier, even on one structure.", "These further numbers aren't settled. A state at a charge of 0 isn't counted, since a carrier is bound less than in r²SCAN with its self-interaction taken out. If it is counted, then by HSE06's own states, at +3, +2, +1, 0 and −1, the metastable (0/−1) lies 0.41 eV above the valence-band top.", "No starting structure put a second hole into the first one's distortion, so a state with two may lie lower than any here, which would deepen its level or add one.", "HSE06 often makes so wide a gap too narrow, by a few tenths of an eV or, in the widest, by over 2 eV, so levels may lie further from one edge or both than is given, and one just inside the true gap may be missed.", "The remaining notes are on the crystal's structure and ground state.", "The crystal lies 18 meV per atom above another structure of this formula, one built by analogy with a form of YOCl, in space group R-3m."]}, "run_times": {"this_property": ["Our DFT code, r²SCAN single point, 2 runs (6 atoms): 5 s (80 k-points) and 8 s (336 k-points) on 4 vCPUs (AMD EPYC).", "Our DFT code, r²SCAN single point with band energies, 2 runs (6 atoms, 80 k-points): 5 s (bands at 4 k-points) and 9 s (bands at 127 k-points) on 4 vCPUs (AMD EPYC).", "Our DFT code, HSE06 single point with band energies (6 atoms, 64 k-points, bands at 3 k-points): 24 s on 16 vCPUs (Intel Xeon).", "Our DFT code, r²SCAN single point with band energies (6 atoms, 216 k-points, bands at 4 k-points): 6 s on 4 vCPUs (Intel Xeon).", "Our DFT code, r²SCAN DFPT Γ-point phonons, permittivity and Born charges with their ground state (6 atoms, 80 k-points, further k-points of its own for the field's response): 29 s on 4 vCPUs (Intel Xeon).", "pydefect, finite-size charge corrections, 31 runs: 2 to 3 s each on 4 vCPUs (AMD EPYC), summing to 67 s.", "Its runs, timed or not, include those on the perfect crystal, and the semilocal search for the defect's structures."]}}